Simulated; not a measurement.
{"formula": "Rb2TeF8", "space_group": "Imm2", "property": "refractive index and optical absorption", "method": {"name": "r²SCAN by independent particles, moved to HSE06's gap, without excitons, local fields, phonons or spin–orbit coupling", "program": "dft", "known_error": "In our tests on 54 crystals with direct gaps over 1.2 eV, it missed the refractive index measured below the gap by 3% on average, while Abbe numbers were about a quarter too high, and absorption near the edge was often only half the measured."}, "notes": ["If p, d or f levels of Te form a band edge, spin–orbit coupling mixes them, which can brighten a weak or forbidden transition, though not one that parity forbids, and can shrink the spread between polarisations.", "The onsets rest on HSE06's gap, which is too narrow in such halides, and leave out excitons, which lower a real edge and so take back part of that error. In our tests on five, that gap lay from 1.5 eV under the measured edge of absorption to 0.3 above it.", "The remaining notes are on the crystal's structure and ground state.", "The gap of a halide in r²SCAN is typically 25 to 35% too narrow, by our tests."], "structure": {"cell": {"a": 5.929, "b": 12.147, "c": 5.164}, "sites": [["Rb", "4d", 0, 0.3221, 0], ["Te", "2a", 0, 0, 0.1141], ["F", "4c", 0.2661, 0, 0.3292], ["F", "4d", 0, 0.1401, 0.3175], ["F", "8e", 0.1983, 0.0967, 0.9147]], "relaxed_in": "r²SCAN", "starting_structure": "a guess, made by putting other elements into another crystal's structure, and relaxing or resizing it with learned potentials"}, "values": {"refractive_index_at_long_wavelengths": 1.45, "electronic_permittivity": 2.09, "refractive_index_at_589_nm": 1.46, "refractive_index_at_589_nm_by_polarisation": {"along a": 1.46, "along b": 1.47, "along c": 1.44}, "birefringence_at_long_wavelengths": 0.031, "birefringence_at_589_nm": 0.033, "abbe_number": 71, "onset_of_direct_absorption_at_1_per_μm_eV": 5.92, "onset_above_band_gap_eV": 0.73, "onset_of_direct_absorption_at_10_per_μm_eV": 6.23, "direct_absorption_at_589_nm_per_μm": 0, "efficiency_of_an_ideal_solar_cell_0.5_μm_thick_by_direct_absorption_percent": 0.0}, "ground_state": {"method": "r²SCAN", "program": "dft", "energy_above_hull_meV_per_atom": 0, "magnetic_order": "none"}, "notes_on_the_results": {"notes": ["Every transition is moved up by 1.46 eV, which makes the least direct gap 5.19 eV, as in HSE06. That is also its band gap.", "The transition across r²SCAN's least direct gap, at Γ, is forbidden or nearly so: its Kane energy 2|p|²/m is under 0.01 eV. The first transition at that point whose mean Kane energy is 1 eV or more lies 0.84 eV higher.", "Direct absorption that is under 1 per μm, but can still matter in a thick piece, begins at the least direct gap of 5.19 eV.", "Some polarisation reaches 1 per μm at 5.84 eV, and at 6.00 eV all of them do, a spread of 0.16 eV. By axis, it is first reached at 5.97 eV along a, 6.00 eV along b and 5.84 eV along c.", "Up to 12 eV, the mean ε₂, smoothed by 0.1 eV, has peaks of 1.2 at 6.6 eV and 5.3 at 10.6 eV."]}, "run_times": {"this_property": ["HSE06 single point with band energies (11 atoms, 32 k-points, bands at 3 k-points): 19 s on 16 vCPUs (Intel Xeon).", "r²SCAN single point with independent-particle optics (11 atoms, 96 k-points, 48-point k-mesh for the optics, 83 bands, k·p interpolation between the k-points): 2.4 min on 4 vCPUs (Intel Xeon).", "r²SCAN single point with independent-particle optics (11 atoms, 96 k-points, 1 k-point for the optics, 22 empty bands): 27 s on 4 vCPUs (Intel Xeon).", "Together these used 16 vCPU-minutes."]}}